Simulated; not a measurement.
{"formula": "PrMo2SbO9", "space_group": "C2/c", "property": "Bader charges", "method": {"name": "r²SCAN, with Bader's analysis of the density", "program": "our DFT code", "known_error": "In our tests on ten compounds of lanthanides with 4f in the core, our DFT code's charge on the lanthanide was 0.03 to 0.08 e higher than VASP's, and no other element's differed by more."}, "notes": ["Sites are numbered by element in the order of the structure's list, and are given only where an element's atoms differ by 0.05 e or more.", "A Bader charge is not an oxidation state: in a salt it's usually smaller, and in an alloy it also counts how the atoms share the space.", "Our own script averages the atoms' charges, and gives any maximum of the density on a bond between two like atoms of a non-metal or metalloid to those atoms.", "The values leave out spin–orbit coupling.", "The remaining notes are on the crystal's structure and ground state.", "Pr is calculated as trivalent, with its 4f electrons held in the core, so their moment and levels are left out. Its PAW file is pslibrary's, regenerated with an added f projector that was set by agreement with VASP.", "Pr's filled 4f level can really lie above the anions' bands, and narrow the gap greatly.", "The gap in r²SCAN is usually too narrow, unless a real 4f level lies inside it.", "The ground state's values with spin–orbit coupling are our DFT code's without it, plus the changes that VASP finds in r²SCAN, since our DFT code can't add it with our PAW files that hold 4f electrons in the core."], "structure": {"cell": {"a": 13.16, "b": 14.528, "c": 10.972, "beta": 123.58}, "sites": [["Pr", "4e", 0, 0.1239, 0.25], ["Pr", "4e", 0, 0.6747, 0.25], ["Mo", "8f", 0.155, 0.1053, 0.0282], ["Mo", "8f", 0.248, 0.1869, 0.6978], ["Sb", "8f", 0.1342, 0.4863, 0.5375], ["O", "8f", 0.0181, 0.4436, 0.599], ["O", "8f", 0.0785, 0.0179, 0.9013], ["O", "8f", 0.0869, 0.2108, 0.9437], ["O", "8f", 0.1239, 0.2618, 0.2815], ["O", "8f", 0.1429, 0.086, 0.1786], ["O", "8f", 0.1426, 0.1605, 0.5142], ["O", "8f", 0.1811, 0.2647, 0.7558], ["O", "8f", 0.1905, 0.4084, 0.9276], ["O", "8f", 0.2043, 0.4193, 0.1957]], "relaxed_in": "r²SCAN", "starting_structure": "a calculated one from the Materials Project"}, "values": {"mean_charges_e": {"Pr": 2.38, "Mo": 2.75, "Sb": 2.02, "O": -1.1}, "charges_of_unlike_sites_e": {"O1": -1.31, "O2": -1.01, "O3": -1.07, "O4": -1.01, "O5": -1.07, "O6": -1.03, "O7": -1.06, "O8": -1.16, "O9": -1.17}, "mean_basin_volumes_Å3": {"Pr": 16.8, "Mo": 11.1, "Sb": 23.1, "O": 17.0}}, "ground_state": {"method": "r²SCAN", "program": "our DFT code", "energy_above_hull_meV_per_atom": 0, "magnetic_order_without_4f_moments": "none"}, "run_times": {"this_property": ["Our DFT code, r²SCAN single point with Bader charges (52 atoms, 48 k-points): 85 s on 16 vCPUs (Intel Xeon)."]}}